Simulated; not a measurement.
{"formula": "Y3Zn3Si2", "space_group": "Cmcm", "property": "electric field gradients and quadrupole couplings", "method": {"name": "r²SCAN", "program": "dft", "known_error": "In our tests on 74 crystals, 83 quadrupole couplings of various elements lay typically 10% from the measured ones, and within 25% four times in five, though small ones can be far off."}, "notes": ["The gradients are for atoms at rest. Vzz is the tensor's principal value of largest size. A coupling is the size of eQVzz/h, for the isotope's tabulated quadrupole moment Q (Stone, IAEA, INDC(NDS)-0833, 2021). A site's number counts its element's sites in the structure's order."], "caution": "Some of these results are doubtful; see the notes after them.", "structure": {"cell": {"a": 4.037, "b": 10.85, "c": 15.226}, "sites": [["Y", "4c", 0, 0.0715, 0.25], ["Y", "8f", 0, 0.3571, 0.0917], ["Zn", "4c", 0, 0.7955, 0.25], ["Zn", "8f", 0, 0.0731, 0.0565], ["Si", "8f", 0, 0.3459, 0.6175]], "relaxed_in": "r²SCAN", "starting_structure": "a calculated one from the Alexandria database"}, "values": {"sites": {"Y1": {"Vzz_1e21_V_per_m2": -3.88, "asymmetry": 0.26}, "Y2": {"Vzz_1e21_V_per_m2": 4.08, "asymmetry": 0.45}, "Zn1": {"Vzz_1e21_V_per_m2": 3.52, "asymmetry": 0.37, "Vzz_axis": "along a", "isotope": "67Zn", "quadrupole_coupling_size_MHz": 10.4, "highest_NQR_line_MHz": 3.04}, "Zn2": {"Vzz_1e21_V_per_m2": -3.04, "asymmetry": 0.98, "isotope": "67Zn", "quadrupole_coupling_size_MHz": 8.97, "highest_NQR_line_MHz": 2.38}, "Si": {"Vzz_1e21_V_per_m2": 1.68, "asymmetry": 0.08}}}, "ground_state": {"method": "r²SCAN", "program": "dft", "energy_above_hull_meV_per_atom": 43, "magnetic_order": "none"}, "notes_on_the_results": {"notes": ["At Y1, Y2 and Si, a coarser mesh of k-points may change the gradient by up to a quarter, or by 0.04 × 10²¹ V/m² where it is small.", "Where the asymmetry is near 1, Vzz's sign and axis say little."]}, "run_times": {"this_property": ["r²SCAN single point with electric field gradients, 2 runs (16 atoms): 16 s (288 k-points) and 22 s (576 k-points) on 16 vCPUs (AMD EPYC)."]}}